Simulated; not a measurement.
{"formula": "YRhIn2", "space_group": "Cmcm", "property": "Bader charges", "method": {"name": "r²SCAN, with Bader's analysis of the density", "program": "our DFT code", "known_error": "In our tests on over 100 crystals, our DFT code's and VASP's mean charges of an element differed by 0.01 e in the median, and by about 0.3 e at most, in perchlorates, where our DFT code's match a calculation with all the electrons."}, "notes": ["A Bader charge is not an oxidation state: in a salt it's usually smaller, and in an alloy it also counts how the atoms share the space.", "Our own script averages the atoms' charges, and gives any maximum of the density on a bond between two like atoms of a non-metal or metalloid to those atoms.", "Electrons between the atoms, as in an electride, count as an atom's unless the density has a maximum there."], "values": {"mean_charges_e": {"Y": 1.67, "Rh": -1.39, "In": -0.14}, "mean_basin_volumes_Å3": {"Y": 16.7, "Rh": 23.6, "In": 23.2}}, "structure": {"cell": {"a": 4.372, "b": 10.159, "c": 7.797}, "sites": [["Y", "4c", 0, 0.0682, 0.25], ["Rh", "4c", 0, 0.7849, 0.25], ["In", "8f", 0, 0.356, 0.0509]], "relaxed_in": "r²SCAN", "starting_structure": "a calculated one from the Alexandria database"}, "ground_state": {"method": "r²SCAN", "program": "our DFT code", "energy_above_hull_meV_per_atom": 0, "magnetic_order": "none"}, "run_times": {"this_property": ["Our DFT code, r²SCAN single point with Bader charges (8 atoms, 540 k-points): 28 s on 4 vCPUs (AMD EPYC)."]}}